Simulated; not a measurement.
{"material": "amorphous Co₄₅Fe₃₅Al₁₀B₁₀", "nominal_atomic_percent": {"Al": 10.0, "B": 10.0, "Co": 45.0, "Fe": 35.0}, "how_its_cells_were_made": "The learned potential PET-OMat-S 1.0 cooled 4 melts of about 100 atoms (starting temperature 2600 to 2900 K) at 72 to 80 K/ps, with its pressure corrected to DFT's, to 45% of their starting temperature, and then to 300 K in a few ps. VASP, in r²SCAN at one k-point, with collinear spin from a ferromagnetic start, then relaxed each glass's atoms and volume at 0 K. So fast a quench leaves more disorder than a real glass has, and the composition may really crystallise or unmix.", "cell": "Number 2 of 4. One cell's values scatter about the glass's.", "atoms_in_the_cell": {"Al": 10, "B": 10, "Co": 46, "Fe": 36}, "structure": {"method": "A learned potential's quench, relaxed in r²SCAN by VASP.", "cubic_cell_side_angstrom": 10.405, "positions_angstrom": {"Al": [[4.8, 4.65, 6.91], [8.68, 1.32, 2.63], [3.94, 6.95, 9.87], [8.78, 6.23, 9.1], [5.56, 4.82, 4.35], [1.62, 9.08, 7.4], [3.99, 10.39, 7.89], [2.45, 1.21, 10.17], [6.64, 2.69, 9.75], [7.02, 0.07, 8.65]], "B": [[8.81, 3.86, 6.83], [2.7, 3.97, 9.93], [0.83, 8.9, 9.56], [4.05, 8.11, 3.77], [7.54, 6.22, 4.08], [0.54, 5.93, 5.51], [5.11, 1.85, 4.05], [7.82, 8.78, 5.77], [2.25, 4.78, 2.88], [0.93, 5.07, 3.96]], "Co": [[9.28, 9.54, 9.56], [7.83, 2.14, 7.49], [7.27, 0.46, 0.61], [8.04, 8.22, 3.83], [8.94, 5.92, 6.62], [2.75, 0.98, 4.47], [4.91, 0.61, 5.69], [8.32, 7.06, 1.81], [9.41, 5.02, 0.92], [1.96, 6.88, 6.56], [2.86, 9.23, 9.66], [10.15, 2.37, 7.32], [7.04, 4.43, 7.74], [1.04, 9.57, 5.04], [1.71, 7.12, 9.05], [3.8, 7.78, 7.67], [6.81, 0.58, 3.97], [1.63, 3.5, 1.33], [0.92, 5.21, 10.03], [3.21, 5.28, 1.0], [7.21, 5.01, 10.35], [10.12, 7.55, 0.33], [5.89, 8.86, 4.7], [3.83, 2.79, 5.54], [7.62, 5.0, 2.54], [4.99, 0.95, 9.79], [6.28, 2.69, 5.57], [4.19, 8.0, 1.72], [5.96, 7.0, 3.23], [2.4, 9.3, 2.97], [0.78, 0.51, 8.79], [0.11, 1.85, 0.93], [3.31, 2.69, 8.4], [0.75, 5.93, 2.06], [7.86, 4.45, 5.05], [5.53, 1.57, 1.92], [0.92, 9.93, 0.9], [8.57, 2.1, 5.19], [7.21, 0.25, 6.24], [10.27, 4.01, 5.4], [5.42, 8.85, 9.56], [8.13, 3.01, 1.11], [7.54, 8.16, 10.3], [10.2, 7.73, 8.05], [0.37, 1.49, 5.19], [2.67, 1.37, 2.15]], "Fe": [[0.1, 8.3, 2.94], [4.34, 6.89, 5.51], [5.44, 2.11, 7.66], [9.13, 10.13, 4.51], [3.87, 6.06, 3.09], [0.62, 0.56, 3.02], [5.6, 4.28, 1.6], [6.16, 6.61, 8.5], [5.73, 8.81, 6.97], [7.95, 8.28, 7.75], [9.67, 3.7, 3.01], [2.77, 5.18, 8.26], [6.8, 6.69, 5.96], [0.99, 2.99, 9.14], [3.37, 9.18, 5.52], [6.94, 2.91, 3.29], [1.84, 7.17, 4.17], [6.41, 9.09, 1.98], [3.97, 10.16, 1.05], [3.86, 3.34, 3.07], [8.97, 9.52, 1.61], [4.54, 10.23, 3.36], [4.05, 2.81, 0.56], [9.53, 6.08, 3.97], [2.02, 0.99, 6.73], [9.89, 7.93, 5.66], [9.03, 3.78, 9.09], [1.96, 7.72, 1.05], [4.92, 4.61, 9.46], [2.81, 4.96, 5.05], [9.05, 1.45, 9.54], [1.83, 3.33, 6.65], [1.61, 2.97, 3.85], [0.44, 5.17, 7.6], [9.45, 10.32, 7.1], [5.93, 6.66, 0.85]]}}, "density": {"method": "The volume that VASP's r²SCAN gave after the learned potential's quench.", "known_error": "Against 31 measured amorphous metals it was 3% high on average, and its root-mean-square error in a change was 9%.", "g_per_cm3": 7.52}}